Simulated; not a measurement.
{"formula": "ZnBeTe2", "space_group": "I-42d", "property": "orbital make-up of the electronic states", "method": {"name": "r²SCAN+rVV10, with Löwdin's projections of the states", "program": "our DFT code", "known_error": "In our tests on 61 crystals, our DFT code and VASP agreed within 0.05 eV on a centre and 1 point on a share nine times in ten, but another choice of orbitals often changes a share by 10 to 60% of itself, and typically moves a centre by 0.1 eV, or by 0.3 for an early metal's d and 0.7 for a metal's p."}, "notes": ["Our DFT code projects the states on free atoms' orbitals, made orthogonal by Löwdin's method, and our own script averages over energy, so counts and shares are approximate.", "A shell's centre is the mean energy of the middle 80% of its filled states, over all its element's atoms, and its marks are the means around their 10% and 90% points. Its count includes its share of the bonds, so a formally empty shell has one too.", "In our tests against measurement (in arXiv:1505.05245 and arXiv:2007.11150), r²SCAN put the d states of Zn and Cd 1.6 to 3.2 eV too high.", "Energies are from the valence-band top, and states are counted down to −17 eV. A shell may have gaps between its marks, so its centre is a mean and needn't be a level. Weight in a distant band can pull a mark far out, and the centre too.", "The shares of the highest filled and the lowest empty state are means over any states that are degenerate with them. Those within 0.3 eV can differ, since a flatter band nearby can outweigh that state.", "These states are calculated without spin–orbit coupling, which would split Te 5p.", "The remaining notes are on the crystal's structure and ground state.", "The gap in r²SCAN+rVV10 is typically 20 to 30% too narrow, by our tests.", "With spin–orbit coupling a gap in r²SCAN+rVV10 is usually too narrow, so it needn't be nearer the real one than the gap without."], "caution": "Some of these results are doubtful; see the notes after them.", "structure": {"cell": {"a": 5.872, "c": 11.636}, "sites": [["Zn", "4a", 0, 0, 0], ["Be", "4b", 0, 0, 0.5], ["Te", "8d", 0.276, 0.25, 0.125]], "relaxed_in": "r²SCAN+rVV10", "starting_structure": "a calculated one from the Alexandria database"}, "values": {"filled_shells": {"Zn 3d": {"electrons_per_atom": 10.0, "centre_eV": -6.92, "lower_mark_eV": -7.0, "upper_mark_eV": -6.8}, "Te 5s": {"electrons_per_atom": 1.6, "centre_eV": -11.23, "lower_mark_eV": -11.9, "upper_mark_eV": -8.3}, "Te 5p": {"electrons_per_atom": 4.6, "centre_eV": -2.64, "lower_mark_eV": -5.1, "upper_mark_eV": -0.9}}, "shares_within_0.3_eV_of_the_valence_band_top_percent": {"Te 5p": 90, "Zn 3d": 2, "the rest": 8}, "shares_within_0.3_eV_of_the_conduction_band_bottom_percent": {"Te 5p": 18, "Te 5s": 4, "the rest": 77}, "shares_of_the_highest_filled_state_percent": {"Te 5p": 92, "Zn 3d": 2, "the rest": 6}, "shares_of_the_lowest_empty_state_percent": {"Te 5p": 19, "Te 5s": 3, "the rest": 77}}, "ground_state": {"method": "r²SCAN+rVV10", "program": "our DFT code", "energy_above_hull_meV_per_atom": 6, "magnetic_order": "none"}, "notes_on_the_results": {"notes": ["The rest of the states lies in shells that aren't named, such as most elements' outer s, or in no orbital, as between the atoms. At the conduction-band bottom it is so large that the named shells are a poor description. Most metals' empty p shells aren't projected on, so their neighbours' counts and shares take in part of that weight."]}, "run_times": {"this_property": ["Our DFT code, r²SCAN+rVV10 single point with density of states (8 atoms, 5×5×5 k-mesh, 11×11×11 k-mesh for the density of states): 15 s on 16 vCPUs (AMD EPYC)."]}}